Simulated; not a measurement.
{"formula": "Nb2CS", "space_group": "P6_3/mmc", "property": "dilute substitutional solute", "of": {"solute": "Si"}, "method": {"name": "r²SCAN supercell, relaxed in a fixed cell and corrected for its strain", "program": "dft", "known_error": "In pure non-magnetic metals, plain r²SCAN missed 22 measured heats of solution by 0.13 eV on average and up to 0.5, 32 changes of volume by 0.6 Å³ and up to 3.8, with transition metals' the worst, and 18 bindings with a vacancy by 0.07 eV and up to 0.2, and all three heats at saturation were 0.3 to 0.7 eV too high; no compound was checked."}, "notes": ["One atom of Si took the place of one of S or C or Nb in a supercell of 72 atoms that repeats every 10.0 Å, and the atoms were relaxed in the fixed cell. Each of three unlike sites was calculated.", "Only the kinds of vacancy beside the solute were calculated, and the host's commonest may be another."], "values": {"replaces": "S", "heat_of_solution_from_its_element_eV": -0.55, "chemical_potential_of_the_replaced_atom_for_that_heat_from_its_element_eV": -2.07, "heat_of_solution_at_saturation_eV": 0.94, "change_of_volume_Å3_per_solute_atom": 0.7, "strongest_binding_with_a_neighbouring_vacancy_that_is_not_rare_at_that_chemical_potential_eV": -0.08, "that_vacancy_is_of": "S"}, "structure": {"cell": {"a": 3.325, "c": 11.542}, "sites": [["Nb", "4f", "1/3", "2/3", 0.5941], ["C", "2a", 0, 0, 0], ["S", "2c", "1/3", "2/3", 0.25]], "relaxed_in": "r²SCAN", "starting_structure": "a calculated one from the Materials Project"}, "ground_state": {"method": "r²SCAN", "program": "dft", "energy_above_hull_meV_per_atom": 18, "magnetic_order": "none"}, "notes_on_the_results": {"notes": ["Its heat of solution on S is −0.55 eV, counted from Si (space group Fd-3m), so dissolving it gives off heat. That is for the growth of the host that favours the solute most, with a chemical potential, counted from the element at 0 K, of −2.07 eV for S, in equilibrium with solid Nb₂C from the Materials Project, solid Nb₃S₄ from the Materials Project and solid Nb₆C₅ (structure by analogy). The heat would be 0.91 eV on C and 2.61 eV on Nb, in the growth that favours each. At saturation the heat on S is 0.94 eV, with chemical potentials, counted from the elements at 0 K, of −1.49 eV for Si and −2.07 eV for S, in equilibrium with solid Nb₂C from the Materials Project, solid Nb₃S₄ from the Materials Project, solid Nb₆C₅ (structure by analogy) and solid Nb₅Si₃ from the Materials Project. That heat depends on how stable solid Nb₆C₅ really is, for which only a predicted structure was used. The higher the heat at saturation, the less dissolves.", "With the Si on S, relaxing moves the nearest atoms: 6 Nb by 0.05 Å inwards. The Si stays on the site, and as nearest neighbours has 6 Nb at 2.58 Å. By the cell's stress and the host's bulk modulus, each atom of Si would swell the crystal by 0.7 Å³, or 5% of a mean atom's volume. This state has no moments, and no run started with one on the solute.", "On C the Si would change the volume by +11.5 Å³, and has 6 Nb at 2.41 to 2.46 Å. On Nb it would change the volume by −1.4 Å³, and has 3 C at 1.90 Å and 3 S at 2.79 Å.", "Its binding energy with a vacancy of S at 3.33 Å is −0.08 eV, so they repel. There the Si, which is on S, moves 0.06 Å towards the empty site. With other neighbours it is −0.73 eV for Nb at 2.63 Å. Each is counted from the solute and the vacancy in cells of their own, with every cell corrected for its strain. A lone vacancy takes 0.64 eV on S and 1.05 eV on Nb, in the growth for which the heat of solution is given. A kind that takes over 0.3 eV more than the cheapest is rare, and its binding doesn't count.", "No site between the atoms was calculated. Each cell was relaxed again after the Si, or a lone vacancy's neighbour, had been pushed 0.3 Å off its place, so that no symmetry could hold it. That lowered the cell's energy by 0.03 eV for the lone Si on C, and the results above are for that form. A lower form may still have been missed. Zero-point motion and the entropy of vibrations are left out."]}, "run_times": {"this_property": ["Choice of a supercell: 4 s on 16 vCPUs (AMD EPYC).", "r²SCAN single point, 3 runs (8 atoms, 1,620 k-points): 19 s each on 4 vCPUs, summing to 57 s.", "r²SCAN single point, 16 runs: from 17 s (72 atoms, 3×3×3 k-mesh, spin-polarised) to 5.8 min (72 atoms, 180 k-points) on 16 vCPUs, summing to 26 min.", "r²SCAN relaxation in a fixed cell, 22 runs (3×3×3 k-mesh): from 17 s (72 atoms, 4 steps) to 2.1 min (71 atoms, 7 steps) on 16 vCPUs, summing to 21 min.", "Together these used 13 vCPU-hours.", "Its runs, timed or not, include those on the perfect crystal, but not any shared ones behind its elements' energies and its competing phases."]}}